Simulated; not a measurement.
{"formula": "Li2Si3O7", "space_group": "Pbcm", "property": "orbital make-up of the electronic states", "method": {"name": "r²SCAN, with Löwdin's projections of the states", "program": "our DFT code", "known_error": "In our tests on 61 crystals, our DFT code and VASP agreed within 0.05 eV on a centre and 1 point on a share nine times in ten, but another choice of orbitals often changes a share by 10 to 60% of itself, and typically moves a centre by 0.1 eV, or by 0.3 for an early metal's d and 0.7 for a metal's p."}, "notes": ["Our DFT code projects the states on free atoms' orbitals, made orthogonal by Löwdin's method, and our own script averages over energy, so counts and shares are approximate.", "A shell's centre is the mean energy of the middle 80% of its filled states, over all its element's atoms, and its marks are the means around their 10% and 90% points. Its count includes its share of the bonds, so a formally empty shell has one too.", "What a shell has below the lowest energy that is counted, as in the 2s bands of N, O and F, is left out, so its count can be short.", "Energies are from the valence-band top, and states are counted down to −12 eV. A shell may have gaps between its marks, so its centre is a mean and needn't be a level. Weight in a distant band can pull a mark far out, and the centre too.", "The shares of the highest filled and the lowest empty state are means over any states that are degenerate with them. Those within 0.3 eV can differ, since a flatter band nearby can outweigh that state.", "The remaining notes are on the crystal's structure and ground state.", "The gap in r²SCAN is typically 20 to 30% too narrow, by our tests."], "caution": "Some of these results are doubtful; see the notes after them.", "structure": {"cell": {"a": 5.977, "b": 4.87, "c": 19.673}, "sites": [["Li", "8e", 0.1446, 0.0595, 0.0438], ["Si", "4d", 0.1514, 0.5824, 0.25], ["Si", "8e", 0.3536, 0.5546, 0.1039], ["O", "4d", 0.0758, 0.9011, 0.25], ["O", "8e", 0.1602, 0.0458, 0.5552], ["O", "8e", 0.2995, 0.5154, 0.1839], ["O", "8e", 0.4121, 0.6186, 0.5899]], "relaxed_in": "r²SCAN", "starting_structure": "a measured one from the Crystallography Open Database"}, "values": {"filled_shells": {"Si 3p": {"electrons_per_atom": 0.9, "centre_eV": -4.52, "lower_mark_eV": -6.9, "upper_mark_eV": -1.7}, "O 2p": {"electrons_per_atom": 5.2, "centre_eV": -2.57, "lower_mark_eV": -6.5, "upper_mark_eV": -0.4}}, "shares_within_0.3_eV_of_the_valence_band_top_percent": {"O 2p": 96, "Si 3p": 1, "the rest": 2}, "shares_within_0.3_eV_of_the_conduction_band_bottom_percent": {"Si 3p": 5, "O 2p": 3, "the rest": 93}, "shares_of_the_highest_filled_state_percent": {"O 2p": 98, "Si 3p": 1, "the rest": 2}, "shares_of_the_lowest_empty_state_percent": {"Si 3p": 3, "O 2p": 1, "the rest": 96}}, "ground_state": {"method": "r²SCAN", "program": "our DFT code", "energy_above_hull_meV_per_atom": 1, "magnetic_order": "none"}, "notes_on_the_results": {"notes": ["The rest of the states lies in shells that aren't named, such as most elements' outer s, or in no orbital, as between the atoms. At the conduction-band bottom it is so large that the named shells are a poor description. Most metals' empty p shells aren't projected on, so their neighbours' counts and shares take in part of that weight."]}, "run_times": {"this_property": ["Our DFT code, r²SCAN single point with density of states (48 atoms, 75 k-points, 360-point k-mesh for the density of states): 63 s on 16 vCPUs (AMD EPYC)."]}}